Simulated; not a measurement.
{"formula": "ScHTe", "space_group": "P-6m2", "property": "elastic stiffness", "method": {"name": "r²SCAN, from the stresses under strains of about 1% with the atoms relaxed, at 0 K", "program": "dft", "known_error": "In our tests of r²SCAN on semiconductors and insulators without moments, the bulk modulus was typically 6% from the measured one (167 crystals), and the shear modulus 4%, mostly too high (57)."}, "notes": ["The constants are the independent ones, in Voigt's notation, with x along a and y in the plane of a and b.", "The first three moduli are a polycrystal's, as Hill's means of Reuss's and Voigt's bounds, and they give the sound speeds and the Debye temperature. The hydrostatic bulk modulus is a single crystal's, in the limit of zero pressure. The minimum conductivity is Cahill's estimate of what vibrations alone would carry in the same solid fully disordered, at high temperature, and isn't the crystal's.", "An elastically stable crystal can still have unstable vibrations.", "The values leave out spin–orbit coupling."], "caution": "The crystal's structure or ground state is in some doubt; see the notes after the results.", "values": {"bulk_modulus_GPa": 80.4, "shear_modulus_GPa": 57.0, "young_modulus_GPa": 138, "poisson_ratio": 0.21, "elastically_stable": true, "elastic_constants_GPa": {"C11": 146, "C12": 48.5, "C13": 43.1, "C33": 162, "C44": 66.2}, "density_g_per_cm3": 5.75, "hydrostatic_bulk_modulus_GPa": 80.4, "bulk_modulus_bounds_GPa": [80.4, 80.4], "shear_modulus_bounds_GPa": [56.4, 57.5], "universal_anisotropy_index": 0.1, "bulk_over_shear_modulus": 1.41, "young_moduli_along_x_y_z_GPa": [124, 124, 143], "linear_compressibilities_along_x_y_z_per_TPa": [4.28, 4.28, 3.88], "longitudinal_sound_speed_km_per_s": 5.21, "transverse_sound_speed_km_per_s": 3.15, "mean_sound_speed_km_per_s": 3.48, "debye_temperature_K": 405, "minimum_lattice_thermal_conductivity_W_per_m_K": 0.98}, "structure": {"cell": {"a": 3.795, "c": 4.017}, "sites": [["Sc", "1a", 0, 0, 0], ["H", "1c", "1/3", "2/3", 0], ["Te", "1f", "2/3", "1/3", 0.5]], "relaxed_in": "r²SCAN", "starting_structure": "a calculated one, made by putting other elements into a structure from the Materials Project or the Crystallography Open Database and relaxing it with the learned potential PET-OMat"}, "ground_state": {"method": "r²SCAN", "program": "dft", "energy_above_hull_meV_per_atom": 14, "magnetic_order": "none"}, "notes_on_the_results": {"notes": ["The remaining notes are on the crystal's structure and ground state.", "Without spin–orbit coupling, a narrow gap in r²SCAN of a compound of Sb, Te, Hg or Tl can be too wide as well as too narrow."]}, "run_times": {"this_property": ["r²SCAN relaxation in a fixed cell for the elastic constants, 2 runs (3 atoms, 1,210 k-points, 1 step): 10 s each on 4 vCPUs (Intel Xeon).", "r²SCAN relaxation in a fixed cell for the elastic constants, 2 runs (3 atoms, 1,210 k-points): 8 s (3 steps) and 9 s (4 steps) on 16 vCPUs (Intel Xeon).", "Together these used 5.9 vCPU-minutes."]}}